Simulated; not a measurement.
{"material": "amorphous C₅₆Si₂₆H₁₈ at 2.434 g/cm³", "family": "covalent amorphous films", "design": {"base": "C", "second": "H", "second_percent": 18, "third": "Si", "third_percent": 26, "fourth": null, "fourth_percent": 0, "packing": 94}, "nominal_atomic_percent": {"C": 56.0, "H": 18.0, "Si": 26.0}, "method": "One cell of this glass, which learned potentials quenched from the melt and DFT then relaxed. One cell's values scatter about the glass's. Springs hindered gas molecules from forming while it was hot, and where there is Si they also hinder any O from bonding to C or H. The density is an input. So fast a quench leaves far more dangling bonds than a real film has, and the composition may really crystallise or unmix. VASP then calculated the cells in r²SCAN+rVV10 at one k-point, without spin. A cell counts as relaxed if no force is over 0.15 eV/Å. A learned potential proposes how the ions follow a strain or a field, and directions in which it slides are pinned. That can leave one cell's modulus a fifth too high. The moduli are Voigt's averages, an upper bound. Neighbours are counted within 0.4 Å of the sum of their covalent radii but not across four-membered rings, and their means are over the atoms other than hydrogen. The mean bond length averages each kind of bond's median, and leaves out bonds to hydrogen. The formation energy is from the elements' crystals and molecules, whose runs had their own cutoff and k-meshes, with no correction. The electrons' responses are plain r²SCAN's. The spectrum is of independent electrons on a finer mesh, with the empty bands raised by HSE06's shift. The index is at 633 nm, from ε∞ in a finite field, with that spectrum's dispersion. A defect's absorption can pull a cell's index below √ε∞.", "check_against_measurements": {"summary": "Against measurements on deposited films, at their measured densities, this method's mean error, and its root-mean-square error in a change, were: Young's modulus 15% high and 31% (9 cases, and 4 with no value); index 31% high and 76% (10 cases, and 7 with no value); dielectric constant κ 4% low and 23% (13 cases, and 1 with no value). Over amorphous materials of all sorts, they were 1% high and 2% for 50 bond lengths, and 1% high and 13% for 53 coordination numbers. The index did no better than predicting no change. No formation energy or thermal conductivity was compared.", "properties": {"Young's modulus": {"bar": "missed, with an error in a change of 31%, against a bar of 22% and 143% for predicting no change", "least_change_taken_as_resolved": "37%"}, "dielectric constant κ": {"bar": "missed, with an error in a change of 23%, against a bar of 15% and 40% for predicting no change", "least_change_taken_as_resolved": "27%"}, "mean bond length": {"bar": "missed, with an error in a change of 2.7% among films, against a bar of 2% and 22% for predicting no change", "least_change_taken_as_resolved": "4%"}, "mean coordination number": {"bar": "missed, with an error in a change of 13% (15% among films), against a bar of 10% and 69% for predicting no change", "least_change_taken_as_resolved": "17%"}}, "failed": {"refractive index": "an error in a change of 76%, against a bar of 3.5% and 18% for predicting no change"}}, "atoms_in_the_cell": {"C": 62, "H": 20, "Si": 29}, "density_g_per_cm3": 2.434, "youngs_modulus_gpa": 220.833, "mean_coordination": 3.802, "mean_bond_length_angstrom": 1.805, "formation_energy_ev_per_atom": 0.316, "pressure_gpa": -2.075, "bulk_modulus_gpa": 127.799, "shear_modulus_gpa": 91.102, "hse06_gap_between_levels_at_gamma_ev": 0.343, "failures": ["It gave no response to a field. Its ε∞ was very uneven or far too large, as a level in the gap can make it, and is left out."], "structure_from_the_learned_potential": {"cubic_cell_side_angstrom": 10.252, "positions_angstrom": {"C": [[4.575, 8.144, 8.821], [5.527, 1.353, 6.45], [8.664, 0.116, 2.143], [5.739, 1.583, 8.008], [4.268, 9.3, 0.563], [5.105, 3.611, 4.243], [9.253, 1.918, 7.787], [2.773, 0.949, 2.163], [5.679, 0.384, 9.09], [2.272, 4.462, 4.896], [6.7, 4.677, 10.178], [7.294, 3.801, 6.683], [3.368, 10.215, 8.707], [2.466, 5.77, 9.151], [7.505, 7.626, 1.11], [6.105, 2.361, 0.318], [2.308, 1.777, 3.463], [0.169, 3.853, 2.187], [6.165, 10.208, 6.036], [1.867, 2.123, 9.903], [7.866, 1.867, 4.659], [7.177, 5.117, 7.218], [10.131, 0.489, 2.603], [1.392, 9.602, 5.212], [9.292, 5.476, 10.144], [7.418, 5.302, 2.927], [4.384, 5.001, 1.387], [6.402, 2.947, 1.674], [4.076, 9.066, 6.72], [9.381, 0.872, 6.941], [0.828, 3.109, 9.428], [8.41, 2.655, 0.503], [1.439, 8.041, 5.819], [0.02, 7.893, 3.11], [0.279, 9.326, 10.061], [9.185, 5.888, 5.262], [0.074, 4.102, 7.209], [1.609, 2.183, 7.166], [4.611, 2.565, 8.536], [5.756, 9.144, 8.391], [5.74, 0.491, 3.08], [1.666, 6.715, 1.381], [4.32, 0.066, 9.715], [3.193, 4.064, 1.951], [7.777, 2.787, 1.899], [7.584, 8.34, 4.113], [9.412, 9.969, 9.664], [8.653, 9.111, 4.99], [1.633, 5.432, 4.196], [0.302, 2.771, 8.0], [4.792, 2.912, 10.067], [5.404, 9.325, 6.954], [1.323, 7.979, 2.252], [9.121, 2.828, 4.485], [2.562, 5.142, 8.041], [3.389, 8.857, 8.056], [4.229, 8.646, 3.767], [0.52, 8.098, 9.162], [7.258, 3.199, 9.872], [6.511, 0.838, 0.057], [4.263, 8.04, 0.02], [5.105, 4.466, 0.024]], "H": [[4.661, 4.983, 9.432], [1.374, 4.02, 9.279], [7.557, 7.1, 8.716], [4.766, 7.185, 8.337], [6.455, 7.871, 1.307], [6.708, 5.924, 6.647], [4.281, 7.602, 3.43], [7.759, 8.08, 0.156], [6.115, 0.244, 0.872], [10.084, 4.953, 7.843], [2.358, 1.144, 4.349], [5.22, 1.257, 3.685], [2.143, 8.04, 2.972], [1.379, 1.181, 10.143], [4.63, 3.496, 7.957], [8.978, 8.473, 5.825], [6.747, 8.721, 8.538], [8.94, 9.594, 8.759], [4.449, 1.298, 6.247], [9.817, 7.94, 8.64]], "Si": [[3.064, 8.801, 5.213], [3.362, 3.364, 3.782], [9.084, 4.151, 5.848], [2.898, 1.694, 8.409], [9.871, 3.731, 0.402], [1.608, 5.054, 2.356], [7.421, 1.2, 3.001], [8.728, 3.931, 3.028], [0.946, 0.446, 6.691], [1.216, 9.851, 1.515], [1.848, 4.032, 6.67], [0.702, 6.486, 10.047], [8.489, 8.482, 2.433], [6.284, 2.814, 5.394], [7.756, 5.654, 8.873], [7.461, 2.576, 8.109], [0.44, 6.791, 4.739], [3.173, 2.458, 0.914], [7.762, 5.79, 1.115], [3.388, 6.47, 0.59], [8.368, 0.785, 0.411], [5.926, 9.344, 4.307], [8.009, 0.358, 5.813], [0.022, 9.512, 4.047], [5.715, 4.377, 2.716], [0.41, 2.212, 3.249], [4.181, 9.972, 2.325], [1.565, 8.607, 7.679], [7.908, 6.504, 4.229]]}}, "structure_relaxed_by_dft": {"cubic_cell_side_angstrom": 10.252, "positions_angstrom": {"C": [[4.575, 8.1, 8.814], [5.514, 1.375, 6.435], [8.681, 0.11, 2.138], [5.746, 1.592, 7.986], [4.3, 9.287, 0.541], [5.124, 3.59, 4.218], [9.266, 1.929, 7.804], [2.786, 0.941, 2.151], [5.684, 0.429, 9.085], [2.287, 4.454, 4.886], [6.673, 4.679, 10.226], [7.338, 3.837, 6.655], [3.401, 10.184, 8.674], [2.437, 5.736, 9.184], [7.448, 7.647, 1.142], [6.122, 2.377, 0.292], [2.32, 1.76, 3.441], [0.176, 3.862, 2.174], [6.142, 10.226, 6.043], [1.857, 2.126, 9.885], [7.881, 1.86, 4.681], [7.099, 5.135, 7.258], [10.147, 0.477, 2.59], [1.39, 9.608, 5.219], [9.256, 5.486, 10.144], [7.432, 5.315, 2.936], [4.378, 4.999, 1.376], [6.425, 2.998, 1.652], [4.05, 9.116, 6.76], [9.369, 0.86, 6.975], [0.83, 3.12, 9.406], [8.421, 2.659, 0.507], [1.449, 8.039, 5.809], [0.024, 7.893, 3.106], [0.319, 9.31, 10.047], [9.191, 5.894, 5.257], [0.079, 4.108, 7.205], [1.595, 2.182, 7.152], [4.629, 2.568, 8.529], [5.755, 9.119, 8.385], [5.756, 0.498, 3.07], [1.661, 6.712, 1.387], [4.355, 0.059, 9.678], [3.192, 4.052, 1.94], [7.798, 2.77, 1.912], [7.582, 8.345, 4.127], [9.44, 9.951, 9.671], [8.653, 9.105, 5.011], [1.642, 5.442, 4.186], [0.299, 2.781, 7.996], [4.797, 2.924, 10.056], [5.396, 9.34, 6.974], [1.336, 7.976, 2.26], [9.154, 2.807, 4.476], [2.611, 5.106, 8.064], [3.367, 8.791, 8.078], [4.234, 8.653, 3.77], [0.523, 8.062, 9.155], [7.254, 3.213, 9.88], [6.522, 0.856, 0.044], [4.263, 8.018, 0.019], [5.093, 4.466, 0.017]], "H": [[4.673, 4.978, 9.397], [1.393, 4.022, 9.237], [7.521, 7.144, 8.779], [4.784, 7.134, 8.34], [6.41, 7.866, 1.43], [6.567, 5.922, 6.707], [4.257, 7.6, 3.449], [7.623, 8.116, 0.175], [6.147, 0.25, 0.866], [10.073, 4.965, 7.836], [2.35, 1.125, 4.333], [5.238, 1.285, 3.66], [2.144, 8.016, 3.002], [1.371, 1.183, 10.14], [4.633, 3.498, 7.939], [8.997, 8.457, 5.841], [6.759, 8.722, 8.543], [8.927, 9.545, 8.794], [4.432, 1.349, 6.219], [9.795, 7.908, 8.668]], "Si": [[3.057, 8.837, 5.213], [3.369, 3.355, 3.769], [9.112, 4.147, 5.831], [2.908, 1.684, 8.387], [9.87, 3.753, 0.395], [1.615, 5.048, 2.358], [7.446, 1.212, 3.001], [8.74, 3.939, 3.033], [0.937, 0.44, 6.709], [1.245, 9.831, 1.502], [1.863, 4.037, 6.66], [0.702, 6.452, 10.052], [8.495, 8.48, 2.439], [6.31, 2.83, 5.392], [7.702, 5.685, 8.869], [7.474, 2.603, 8.087], [0.45, 6.79, 4.723], [3.172, 2.458, 0.903], [7.726, 5.807, 1.123], [3.375, 6.459, 0.586], [8.394, 0.8, 0.396], [5.936, 9.355, 4.304], [8.003, 0.353, 5.846], [0.011, 9.506, 4.049], [5.721, 4.395, 2.695], [0.41, 2.217, 3.23], [4.204, 9.972, 2.314], [1.552, 8.564, 7.672], [7.898, 6.506, 4.253]]}}, "run_times": ["melt and quenches on learned NEPs in LAMMPS, and an anneal on PET-MAD-S 1.6, 6 runs (111 to 112 atoms): 5,021 to 5,201 s each on 4 vCPUs (AMD EPYC).", "r²SCAN+rVV10 relaxation in VASP, 6 runs (111 to 112 atoms): 362 to 1,076 s each on 16 vCPUs (AMD EPYC, Intel Xeon).", "r²SCAN response to a field in VASP, with no result, 2 runs: 37 to 61 s each on 16 vCPUs (AMD EPYC, Intel Xeon).", "r²SCAN+rVV10 elastic constants in VASP, 6 runs (111 to 112 atoms): 378 to 847 s each on 16 vCPUs (AMD EPYC, Intel Xeon).", "HSE06 levels in VASP, 4 runs (111 to 112 atoms): 63 to 601 s each on 16 vCPUs (AMD EPYC).", "r²SCAN optical spectrum in VASP, 4 runs (111 to 112 atoms): 245 to 519 s each on 16 vCPUs (AMD EPYC, Intel Xeon).", "r²SCAN response to a field in VASP, 2 runs (111 to 112 atoms): 1,367 to 1,619 s each on 16 vCPUs (AMD EPYC, Intel Xeon).", "r²SCAN+rVV10 force constants in VASP, 2 runs (111 to 112 atoms): 621 to 799 s each on 16 vCPUs (AMD EPYC)."]}